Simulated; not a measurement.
{"material": "amorphous SiO₂/largely crystalline HfO₂ with an oxide layer of 50% Cs and 50% Tl", "family": "dipole layers between amorphous silica and largely crystalline hafnia", "design": {"dopant": "Tl", "codopant": "Cs", "share": 50}, "added_cations_1e14_per_cm2": {"Cs": 3.63, "Tl": 3.63}, "method": "Learned potentials made this structure. NEP89 quenched the two films, and PET-MAD relaxed them, and then, with every mass set to 25 u, melted the middle of the stack at 5000 K, held it at 3200 K for 4.5 ps, cooled it to 1400 K in 9 ps and then to 100 K, and relaxed it. r²SCAN at 500 eV (PAW, Γ point, dipole correction) then relaxed it for up to 12 steps, towards 0.12 eV/Å. Atoms tagged 0 stayed where the potentials put them, and those tagged 2 moved as one body. The undoped stacks' and crystalline oxides' values were calculated beforehand in the DFT code, with the same PAW files. A threshold shift is the vacuum step of a blank, which is the same stack with a layer of HfO₂, less this stack's.", "check_against_measurements": "This method missed its check: for six elements, differences between mean shifts were 0.32 V off, where 0.25 was allowed and predicting no change gives 0.44. That supports a large change's direction, and not its size. The other quantities are unchecked. No measured shift was compared for Cs. No measured shift was compared for Tl.", "limits": "There is no silicon channel, gate metal or fixed charge, and the layer was put at the interface by hand. The potentials have no explicit long-range electrostatics. PET-MAD's energies favour large dipoles more than r²SCAN's do, so it probably exaggerates differences between layers. The slab's free faces can set its gap. The melt's height is fixed by an assumed volume for each oxide, which the added thickness mostly repeats.", "note": "This is one small glass. Its step scatters from glass to glass by 0.6 to 1.2 V, depending on the layer, so only the mean of many is a prediction. A state's shares are as the DFT code divides it among the atoms, and another division would give other shares.", "zero_of_the_shifts": "The blank only adds HfO₂ to HfO₂, which should shift nothing, yet its vacuum step lies 0.26 ± 0.05 V from that of the stack with no layer, for an unknown cause. So the zero of these shifts is unsure by about that much, and those from the blank were mostly more negative than the measured ones.", "threshold_shift_of_all_cells_V": {"mean": -1.722, "standard_error": 0.103, "cells": 122, "mean_from_the_stack_with_no_layer": -1.457}, "r2SCAN": {"vacuum_step_hafnia_less_silica_eV": 0.31, "slab_gap_eV": 3.801, "highest_filled_state_shares": {"O": 0.69, "Si": 0.01, "Hf": 0.03, "Cs": 0.01, "Tl": 0.26}, "lowest_empty_state_shares": {"O": 0.37, "Si": 0.05, "Hf": 0.02, "Cs": 0.12, "Tl": 0.44}, "threshold_shift_V": -1.083, "largest_force_left_eV_per_angstrom": 0.088, "dopants": {"Cs": {"effective_coordination_number": 6.63, "oxygen_bond_angstrom": 3.175, "share_of_its_oxygens_on_Si": 0.38, "share_of_its_oxygens_on_Hf": 0.69}, "Tl": {"effective_coordination_number": 2.2, "oxygen_bond_angstrom": 2.452, "share_of_its_oxygens_on_Si": 0.38, "share_of_its_oxygens_on_Hf": 0.75}}, "Si_O_Si_bridges": 46, "oxygens_on_one_Si": 4, "O_O_bonds": 0}, "structure_from_the_learned_potentials": {"cell_angstrom": [10.5, 10.5, 30.0], "elements": "O O O O O O Si O O O O Si O Si O O O O O O Si Si O O O Si O O Si Si O O Si O O O Si Si O O O Si O Si O Si O O O O O Si Si Si O O Si Si O Si O Si O Si O O O Si O O O Si O O O Hf O O O Hf Hf Hf O O O Hf Hf O O O O O O O O O O O Hf O O Hf O Hf O Hf O O Hf Hf O O Hf O O Hf Hf Hf O O O O O Hf Hf Hf O O O O O O Hf O O O Hf Hf O O Hf Hf O O O Cs Tl Cs Cs Cs O O Tl Tl Tl O", "tags": "100011010110110101000100011010111101001101001011100110001101101100100010121122221211212212122221111112212112212121122112222121111212211211122212111111111111", "positions_angstrom": [[0.001, 5.668, 12.488], [0.661, 9.747, 8.224], [6.392, 0.08, 5.959], [7.056, 6.276, 7.849], [7.266, 8.47, 10.886], [6.697, 4.289, 9.797], [3.548, 4.322, 8.471], [7.179, 10.262, 12.806], [1.014, 5.761, 5.601], [2.15, 8.799, 10.285], [6.387, 7.834, 13.449], [2.032, 4.522, 5.9], [3.283, 9.304, 12.526], [6.329, 9.406, 9.955], [0.21, 8.219, 6.106], [9.019, 2.178, 9.544], [8.786, 9.761, 6.949], [3.618, 5.382, 9.65], [6.623, 9.384, 8.373], [3.448, 2.837, 9.118], [7.683, 5.137, 8.78], [3.509, 8.475, 11.146], [4.848, 4.446, 7.502], [6.923, 8.059, 6.024], [3.56, 4.6, 5.248], [10.231, 6.277, 9.557], [4.957, 4.492, 11.774], [0.083, 6.417, 8.013], [1.602, 10.099, 9.478], [8.781, 2.547, 7.973], [4.797, 8.986, 10.329], [2.39, 4.608, 11.957], [1.964, 9.204, 13.516], [1.187, 0.121, 13.6], [0.452, 0.403, 5.846], [0.274, 3.032, 11.526], [10.4, 6.648, 6.402], [6.131, 1.59, 6.526], [0.721, 5.083, 10.027], [8.939, 7.984, 12.814], [1.228, 3.154, 5.451], [0.788, 4.573, 11.547], [7.602, 1.926, 7.086], [0.953, 1.858, 6.412], [10.408, 7.509, 10.604], [5.069, 4.354, 5.895], [8.703, 5.874, 9.772], [3.643, 6.927, 11.626], [6.635, 2.44, 11.903], [2.431, 1.623, 7.022], [10.278, 2.245, 7.466], [7.374, 0.984, 11.728], [10.057, 1.77, 10.748], [3.51, 1.493, 8.214], [5.62, 2.829, 5.575], [5.017, 1.381, 7.68], [7.405, 8.615, 12.534], [6.564, 4.064, 11.447], [8.871, 6.285, 5.916], [3.693, 5.36, 11.255], [0.775, 0.737, 10.337], [7.275, 6.494, 6.257], [7.562, 4.891, 12.307], [10.285, 7.309, 12.216], [2.263, 4.556, 7.512], [8.531, 4.134, 7.842], [6.635, 0.452, 10.37], [10.399, 9.663, 6.779], [6.222, 5.468, 5.502], [3.064, 0.186, 9.023], [1.042, 7.965, 12.99], [7.186, 9.444, 6.838], [9.99, 9.632, 19.668], [4.093, 10.346, 24.74], [5.71, 1.488, 18.914], [7.929, 5.398, 18.991], [9.33, 2.699, 22.738], [7.59, 7.906, 24.694], [7.595, 10.349, 24.742], [5.841, 3.947, 24.322], [5.776, 2.534, 20.636], [7.592, 1.288, 23.217], [0.914, 9.767, 17.171], [7.61, 1.723, 21.049], [4.091, 2.653, 24.689], [9.171, 8.052, 20.485], [4.096, 6.533, 23.216], [9.343, 0.169, 22.928], [9.592, 1.959, 18.74], [4.09, 5.096, 24.747], [8.419, 4.55, 17.318], [2.336, 2.693, 22.737], [0.596, 5.093, 24.752], [9.338, 7.947, 22.736], [5.845, 0.17, 22.925], [6.333, 4.105, 19.616], [1.172, 3.949, 20.314], [3.852, 3.886, 20.323], [2.38, 2.358, 20.521], [7.576, 6.661, 21.077], [10.254, 1.375, 16.172], [5.845, 9.198, 24.314], [5.838, 2.696, 22.734], [1.388, 0.429, 15.633], [7.591, 5.098, 24.751], [9.451, 2.576, 20.616], [2.899, 1.701, 15.775], [0.586, 2.651, 24.692], [9.34, 3.948, 24.326], [5.833, 7.654, 20.507], [5.844, 5.417, 22.932], [7.341, 9.071, 20.138], [7.592, 6.536, 23.222], [4.081, 6.564, 21.041], [2.802, 5.886, 18.676], [2.346, 9.195, 24.315], [0.596, 6.53, 23.219], [6.327, 10.128, 18.544], [7.988, 10.058, 17.441], [2.352, 7.942, 22.73], [7.585, 2.655, 24.695], [4.1, 7.904, 24.687], [9.344, 5.421, 22.94], [2.164, 5.654, 20.524], [4.092, 1.284, 23.214], [9.784, 0.147, 17.95], [0.604, 6.78, 21.03], [4.947, 8.918, 19.266], [0.65, 1.452, 21.12], [0.601, 7.901, 24.686], [2.656, 1.634, 18.677], [2.344, 5.415, 22.929], [9.343, 9.2, 24.32], [2.419, 8.994, 15.041], [9.018, 4.378, 20.24], [0.594, 10.342, 24.745], [4.626, 4.989, 18.781], [4.112, 1.737, 17.373], [4.109, 1.4, 21.144], [2.341, 0.167, 22.926], [0.592, 1.283, 23.219], [2.342, 3.947, 24.322], [9.115, 7.006, 18.846], [5.845, 7.946, 22.73], [5.083, 0.029, 16.926], [2.308, 9.294, 20.031], [4.826, 8.404, 15.701], [3.092, 4.893, 15.079], [3.537, 1.717, 12.221], [10.493, 7.148, 16.374], [6.021, 6.468, 18.783], [4.591, 3.714, 17.262], [7.635, 2.591, 16.223], [7.269, 5.813, 14.383], [0.276, 3.619, 17.395], [8.999, 1.103, 11.755]]}, "structure_after_r2SCAN": {"cell_angstrom": [10.5, 10.5, 30.0], "elements": "O O O O O O Si O O O O Si O Si O O O O O O Si Si O O O Si O O Si Si O O Si O O O Si Si O O O Si O Si O Si O O O O O Si Si Si O O Si Si O Si O Si O Si O O O Si O O O Si O O O Hf O O O Hf Hf Hf O O O Hf Hf O O O O O O O O O O O Hf O O Hf O Hf O Hf O O Hf Hf O O Hf O O Hf Hf Hf O O O O O Hf Hf Hf O O O O O O Hf O O O Hf Hf O O Hf Hf O O O Cs Tl Cs Cs Cs O O Tl Tl Tl O", "tags": "100011010110110101000100011010111101001101001011100110001101101100100010121122221211212212122221111112212112212121122112222121111212211211122212111111111111", "positions_angstrom": [[0.017, 5.704, 12.474], [0.661, 9.747, 8.224], [6.392, 0.08, 5.959], [7.056, 6.276, 7.849], [7.237, 8.453, 10.893], [6.705, 4.285, 9.785], [3.548, 4.322, 8.471], [7.185, 10.266, 12.784], [1.014, 5.761, 5.601], [2.145, 8.814, 10.295], [6.468, 7.871, 13.528], [2.032, 4.522, 5.9], [3.288, 9.363, 12.531], [6.324, 9.411, 9.96], [0.21, 8.219, 6.106], [9.023, 2.19, 9.544], [8.786, 9.761, 6.949], [3.608, 5.396, 9.64], [6.623, 9.384, 8.373], [3.448, 2.837, 9.118], [7.683, 5.137, 8.78], [3.506, 8.516, 11.162], [4.848, 4.446, 7.502], [6.923, 8.059, 6.024], [3.56, 4.6, 5.248], [10.234, 6.275, 9.559], [4.956, 4.505, 11.736], [0.083, 6.417, 8.013], [1.603, 10.113, 9.485], [8.781, 2.547, 7.973], [4.788, 9.001, 10.313], [2.393, 4.63, 11.954], [1.967, 9.263, 13.534], [1.16, 0.159, 13.586], [0.452, 0.403, 5.846], [0.259, 3.055, 11.54], [10.4, 6.648, 6.402], [6.131, 1.59, 6.526], [0.715, 5.076, 10.023], [8.99, 8.062, 12.772], [1.228, 3.154, 5.451], [0.793, 4.587, 11.553], [7.602, 1.926, 7.086], [0.953, 1.858, 6.412], [10.417, 7.523, 10.58], [5.069, 4.354, 5.895], [8.702, 5.881, 9.767], [3.66, 6.955, 11.622], [6.658, 2.454, 11.879], [2.431, 1.623, 7.022], [10.278, 2.245, 7.466], [7.386, 0.991, 11.716], [10.064, 1.788, 10.755], [3.51, 1.493, 8.214], [5.62, 2.829, 5.575], [5.017, 1.381, 7.68], [7.431, 8.618, 12.533], [6.566, 4.074, 11.434], [8.871, 6.285, 5.916], [3.686, 5.382, 11.251], [0.767, 0.758, 10.315], [7.275, 6.494, 6.257], [7.504, 4.943, 12.329], [10.316, 7.343, 12.2], [2.263, 4.556, 7.512], [8.531, 4.134, 7.842], [6.663, 0.451, 10.355], [10.399, 9.663, 6.779], [6.222, 5.468, 5.502], [3.064, 0.186, 9.023], [1.078, 7.999, 12.971], [7.186, 9.444, 6.838], [9.907, 10.082, 19.706], [3.993, 10.769, 24.724], [5.57, 1.891, 18.916], [7.863, 5.819, 19.066], [9.23, 3.122, 22.722], [7.49, 8.329, 24.678], [7.495, 10.772, 24.726], [5.741, 4.37, 24.306], [5.635, 2.967, 20.629], [7.492, 1.712, 23.201], [0.751, 9.914, 17.157], [7.457, 2.073, 21.037], [3.991, 3.076, 24.673], [9.122, 8.477, 20.492], [3.996, 6.956, 23.2], [9.242, 0.592, 22.912], [9.355, 2.289, 18.664], [3.99, 5.52, 24.732], [8.233, 5.102, 17.274], [2.236, 3.116, 22.721], [0.496, 5.516, 24.736], [9.238, 8.37, 22.721], [5.744, 0.593, 22.909], [6.301, 4.446, 19.512], [1.203, 4.453, 20.225], [3.864, 4.285, 20.298], [2.287, 2.824, 20.515], [7.499, 7.038, 21.044], [10.23, 1.582, 16.154], [5.745, 9.621, 24.298], [5.738, 3.12, 22.718], [1.285, 0.539, 15.631], [7.491, 5.521, 24.736], [9.276, 2.85, 20.58], [2.809, 1.786, 15.781], [0.486, 3.074, 24.677], [9.24, 4.371, 24.311], [5.754, 8.056, 20.499], [5.744, 5.84, 22.916], [7.248, 9.493, 20.196], [7.492, 6.96, 23.206], [4.002, 7.008, 21.044], [2.802, 6.32, 18.638], [2.246, 9.618, 24.299], [0.496, 6.954, 23.204], [6.282, 10.551, 18.613], [7.898, 10.293, 17.448], [2.252, 8.365, 22.714], [7.485, 3.078, 24.679], [4.0, 8.327, 24.672], [9.244, 5.844, 22.924], [2.108, 6.166, 20.484], [3.992, 1.707, 23.199], [9.686, 0.453, 17.907], [0.506, 7.247, 20.988], [4.89, 9.301, 19.21], [0.546, 1.915, 21.08], [0.501, 8.324, 24.67], [2.53, 2.038, 18.682], [2.244, 5.838, 22.914], [9.243, 9.623, 24.304], [2.409, 9.041, 15.056], [9.014, 4.679, 20.158], [0.494, 10.765, 24.729], [4.576, 5.35, 18.715], [3.979, 2.087, 17.372], [3.995, 1.814, 21.13], [2.24, 0.59, 22.91], [0.491, 1.706, 23.203], [2.242, 4.37, 24.306], [9.019, 7.441, 18.846], [5.745, 8.369, 22.714], [5.04, 0.395, 16.951], [2.241, 9.736, 20.019], [4.757, 8.718, 16.106], [2.468, 5.939, 15.371], [3.701, 1.857, 12.831], [9.086, 7.805, 16.036], [5.95, 6.85, 18.796], [4.433, 4.062, 17.21], [7.388, 3.058, 16.501], [6.395, 5.666, 14.252], [0.094, 4.039, 17.468], [9.009, 1.106, 11.753]]}, "run_times": ["melt and quench of 2 cells with the learned potential PET-MAD, 64 runs (156 atoms): 1,880 to 4,487 s each on 4 vCPUs (AMD EPYC, Intel Xeon).", "r²SCAN relaxation, 124 runs (156 atoms): 123 to 1,184 s each on 16 vCPUs (AMD EPYC, Intel Xeon).", "HSE06 single point, 4 runs (156 atoms): 455 to 1,571 s each on 16 vCPUs (AMD EPYC, Intel Xeon)."]}